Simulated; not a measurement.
{"formula": "CdGaPS", "space_group": "R3m", "property": "dielectric response", "method": {"name": "r²SCAN perturbation theory, at 0 K", "program": "dft", "known_error": "In our tests against measurements, in r²SCAN, electronic permittivities of main-group and closed-shell compounds were typically 4% too high (65 crystals), and static ones under 20 were 4% off (85, mostly measured at room temperature)."}, "notes": ["The indices and the reflectance, at normal incidence, hold well below the gap and above the vibrations, and the polarisability is by Clausius and Mossotti's relation. A single permittivity is a mean over directions, and the single index and the reflectance follow from the mean electronic permittivity. The principal indices are listed lowest first, and the birefringence is their spread.", "Tensors have x along a and y in the plane of a and b, and a Born tensor is that of the atom at its site's listed position, with a row for each direction of the field.", "The listed frequencies are harmonic, at Γ and transverse, with each degenerate set given once. Stability away from Γ wasn't calculated.", "The static permittivity is for a cell that keeps its shape, so it leaves out any part from a piezoelectric strain.", "The remaining notes are on the crystal's structure and ground state.", "The gap in r²SCAN is typically 20 to 30% too narrow, by our tests."], "caution": "Some of these results are doubtful; see the notes after them.", "structure": {"cell": {"a": 3.949, "c": 19.997}, "sites": [["Cd", "3a", 0, 0, 0], ["Ga", "3a", 0, 0, 0.4949], ["P", "3a", 0, 0, 0.1261], ["S", "3a", 0, 0, 0.6112]], "relaxed_in": "r²SCAN", "starting_structure": "a calculated one, made by putting other elements into a structure from the Materials Project or the Crystallography Open Database and relaxing it with the learned potential PET-OMat"}, "values": {"static_permittivity": 10.5, "electronic_permittivity": 7.48, "ionic_permittivity": 3.02, "refractive_index": 2.73, "principal_refractive_indices": [2.719, 2.743, 2.743], "birefringence": 0.023, "reflectance_below_the_gap": 0.216, "electronic_polarisability_Å3_per_formula_unit": 14.7, "static_permittivity_tensor": [[10.5, 0, 0], [0, 10.5, 0], [0, 0, 10.6]], "electronic_permittivity_tensor": [[7.52, 0, 0], [0, 7.52, 0], [0, 0, 7.39]], "born_charges_e": [{"site": "Cd", "mean": 2.06, "tensor": [[1.96, 0, 0], [0, 1.96, 0], [0, 0, 2.26]]}, {"site": "Ga", "mean": 2.44, "tensor": [[2.44, 0, 0], [0, 2.44, 0], [0, 0, 2.43]]}, {"site": "P", "mean": -2.11, "tensor": [[-2.4, 0, 0], [0, -2.4, 0], [0, 0, -1.52]]}, {"site": "S", "mean": -2.39, "tensor": [[-2.0, 0, 0], [0, -2.0, 0], [0, 0, -3.17]]}], "infrared_active_frequencies_cm-1": [59, 182, 241, 308, 340, 342], "permittivity_that_each_adds": [0.07, 0.11, 1.09, 0.91, 0.81, 0.04], "other_optical_frequencies_cm-1": [], "highest_polar_longitudinal_frequency_cm-1": 371}, "ground_state": {"method": "r²SCAN", "program": "dft", "energy_above_hull_meV_per_atom": 39, "magnetic_order": "none"}, "notes_on_the_results": {"notes": ["The k-mesh may be coarse for the vibrations. It wasn't refined further, since a small error in their forces would change the static permittivity by under 4%.", "Of the 3.02 that the ions add to the mean permittivity, 1.09 comes from the vibration at 241 cm⁻¹ (kinetic energy 82% S and 17% Cd), 0.91 from that at 308 cm⁻¹ (37% S, 31% P and 29% Ga) and 0.81 from that at 340 cm⁻¹ (71% P and 29% Ga). The lowest vibration that adds 0.1 or more is at 182 cm⁻¹ (49% Cd and 42% Ga), and adds 0.11. The polar vibrations' mean frequency, weighted by what each adds and taken over inverse squares, is 275 cm⁻¹. That leaves out those under 182 cm⁻¹, which together add only 0.07.", "The lowest optical vibration's kinetic energy is 42% Ga, 37% Cd and 17% P, and the highest one's 56% P and 42% S."]}, "run_times": {"this_property": ["r²SCAN DFPT Γ-point phonons, permittivity and Born charges with their ground state (4 atoms, 196 k-points, 784-point k-mesh for the density and further k-points of its own for the field's response): 95 s on 4 vCPUs (AMD EPYC)."]}}